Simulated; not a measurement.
{"formula": "K3LiPu2S6", "space_group": "C2/m", "property": "orbital make-up of the electronic states", "method": {"name": "r²SCAN+rVV10, with Löwdin's projections of the states", "program": "our DFT code", "known_error": "In our tests on 61 crystals, our DFT code and VASP agreed within 0.05 eV on a centre and 1 point on a share nine times in ten, but another choice of orbitals often changes a share by 10 to 60% of itself, and typically moves a centre by 0.1 eV, or by 0.3 for an early metal's d and 0.7 for a metal's p."}, "notes": ["Our DFT code projects the states on free atoms' orbitals, made orthogonal by Löwdin's method, and our own script averages over energy, so counts and shares are approximate.", "A shell's centre is the mean energy of the middle 80% of its filled states, over all its element's atoms, and its marks are the means around their 10% and 90% points. Its count includes its share of the bonds, so a formally empty shell has one too.", "Energies are from the valence-band top, and states are counted down to −12 eV, or −17 for K 3p, Pu 6d and S 3p. A shell may have gaps between its marks, so its centre is a mean and needn't be a level. Weight in a distant band can pull a mark far out, and the centre too.", "In reality the 5f states of Pu are much changed by spin–orbit coupling and by correlation, which are left out, so their figures are only a rough guide.", "The shares of the highest filled and the lowest empty state are means over any states that are degenerate with them. Those within 0.3 eV can differ, since a flatter band nearby can outweigh that state.", "The rest of the states lies in shells that aren't named, such as most elements' outer s, or in no orbital, as between the atoms. Most metals' empty p shells aren't projected on, so their neighbours' counts and shares take in part of that weight.", "The d shell of Pu is wide enough to take in part of the neighbours' states, so its weight in the filled states can be too high.", "The remaining notes are on the crystal's structure and ground state.", "A partly filled 5f shell has several states in r²SCAN, and a calculation can end in one that is up to 0.1 eV per atom above the lowest, with another gap and another ranking of the magnetic orders.", "r²SCAN puts the filled 5f levels of plutonium too high and the empty ones too low, so the real gap may be much wider than r²SCAN's.", "r²SCAN+rVV10 can choose the wrong magnetic order, or give one to a crystal that really has none."], "caution": "The crystal's structure or ground state is in some doubt; see the notes after the results.", "values": {"filled_shells": {"K 3p": {"electrons_per_atom": 6.0, "centre_eV": -13.21, "lower_mark_eV": -13.4, "upper_mark_eV": -12.9}, "Pu 6d": {"electrons_per_atom": 2.4, "centre_eV": null, "lower_mark_eV": null, "upper_mark_eV": -1.6}, "Pu 5f": {"electrons_per_atom": 5.0, "centre_eV": -1.32, "lower_mark_eV": -2.2, "upper_mark_eV": -0.3}, "S 3p": {"electrons_per_atom": 4.7, "centre_eV": -1.84, "lower_mark_eV": -3.0, "upper_mark_eV": -0.8}}, "shares_within_0.3_eV_of_the_valence_band_top_percent": {"Pu 5f": 55, "S 3p": 41, "Pu 6d": 1, "the rest": 3}, "shares_within_0.3_eV_of_the_conduction_band_bottom_percent": {"Pu 5f": 87, "S 3p": 9, "Pu 6d": 2, "the rest": 2}, "shares_of_the_highest_filled_state_percent": {"S 3p": 57, "Pu 5f": 40, "the rest": 3}, "shares_of_the_lowest_empty_state_percent": {"Pu 5f": 97, "S 3p": 2, "the rest": 1}, "other_spins_edge_below_the_valence_band_top_eV": 0.81, "other_spins_edge_above_the_conduction_band_bottom_eV": 1.3, "top_and_bottom_have_opposite_spins": false}, "structure": {"cell": {"a": 6.922, "b": 12.177, "c": 7.563, "beta": 108.02}, "sites": [["K", "2a", 0, 0, 0], ["K", "4g", 0, 0.3412, 0], ["Li", "2d", 0, 0.5, 0.5], ["Pu", "4h", 0, 0.1669, 0.5], ["S", "4i", 0.2208, 0, 0.6977], ["S", "8j", 0.2412, 0.3254, 0.7032]], "relaxed_in": "r²SCAN+rVV10", "starting_structure": "a calculated one from the Alexandria database"}, "ground_state": {"method": "r²SCAN+rVV10", "program": "our DFT code", "energy_above_hull_meV_per_atom": 7, "magnetic_order": "ferromagnetic", "kind_of_order_is_decided_in_this_method": false}, "notes_on_the_results": {"notes": ["Part of Pu 6d lies far down, among the s bands, which pull its lower mark down to −11.6 eV, and can pull its centre too, which comes out at −4.28 eV, so neither is given as a value.", "The highest energy at which K 3p holds most of the states is −13.04 eV, and the next band begins 0.70 eV above that.", "The remaining notes are on the crystal's structure and ground state.", "The ground state's moments on plutonium are the spins alone, without the orbital moments that spin–orbit coupling brings. The real moments on plutonium, and their order, may be quite different, or they may vanish.", "The magnetic order is undecided, since the lowest states are too close to rank with confidence."]}, "run_times": {"this_property": ["Our DFT code, r²SCAN+rVV10 single point with density of states (12 atoms, 100 k-points, 800-point k-mesh for the density of states, spin-polarised): 2.0 min on 16 vCPUs (Intel Xeon)."]}}